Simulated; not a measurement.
{"formula": "MnFeZnN", "space_group": "R3m", "property": "Bader charges", "method": {"name": "r²SCAN, with Bader's analysis of the density", "program": "our DFT code", "known_error": "In our tests on over 100 crystals, our DFT code's and VASP's mean charges of an element differed by 0.01 e in the median, and by about 0.3 e at most, in perchlorates, where our DFT code's match a calculation with all the electrons."}, "notes": ["A Bader charge is not an oxidation state: in a salt it's usually smaller, and in an alloy it also counts how the atoms share the space.", "Our own script averages the atoms' charges, and gives any maximum of the density on a bond between two like atoms of a non-metal or metalloid to those atoms.", "Electrons between the atoms, as in an electride, count as an atom's unless the density has a maximum there.", "The remaining notes are on the crystal's structure and ground state.", "r²SCAN can give a metal moments that are too large, or that the real one lacks, and can choose the wrong order.", "r²SCAN puts the magnetic metals Cr, Fe and Co too low in energy beside many of their compounds, so this crystal's energy above the hull may be too high."], "caution": "The crystal's structure or ground state is in some doubt; see the notes after the results.", "structure": {"cell": {"a": 2.842, "c": 19.719}, "sites": [["Mn", "3a", 0, 0, 0], ["Fe", "3a", 0, 0, 0.217], ["Zn", "3a", 0, 0, 0.4428], ["N", "3a", 0, 0, 0.6079]], "relaxed_in": "r²SCAN", "starting_structure": "a calculated one from the Alexandria database"}, "values": {"mean_charges_e": {"Mn": 0.9, "Fe": 0.75, "Zn": -0.15, "N": -1.49}, "mean_basin_volumes_Å3": {"Mn": 10.6, "Fe": 10.8, "Zn": 15.2, "N": 9.4}}, "ground_state": {"method": "r²SCAN", "program": "our DFT code", "energy_above_hull_meV_per_atom": 144, "magnetic_order": "antiferromagnetic"}, "notes_on_the_results": {"notes": ["The remaining notes are on the crystal's structure and ground state.", "In its magnetic order, a distortion strains the crystal by up to 2.1% and shifts atoms by up to 0.06 Å, which is averaged out in the structure that is given."]}, "run_times": {"this_property": ["Our DFT code, r²SCAN single point with Bader charges (8 atoms, 968 k-points, spin-polarised): 47 s on 16 vCPUs (Intel Xeon)."]}}